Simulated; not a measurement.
{"formula": "GaAl3N4", "space_group": "Cm", "property": "point defect", "of": {"defect": "interstitial Al"}, "method": {"name": "r²SCAN supercell at one k-point, searched from several starting structures in PBEsol, corrected for its size, and set against HSE06's band edges", "program": "VASP 6.6.1, with our DFT code for the band edges and the permittivity, and pydefect 0.10.1 for the correction", "known_error": "This sort of defect wasn't checked systematically, but donors' levels deeper than 0.1 eV were 0.4 eV from measured ones on average, and anion vacancies' 0.6 eV; formation energies were 0.5 eV off for Schottky and Frenkel pairs, nearly all in halides, and a like calculation of neutral oxygen vacancies was 0.8 eV off."}, "notes": ["Charges from +3 to −3 were calculated, in a supercell of 64 atoms whose images lie 9.7 Å apart. There, at one mean-value k-point, away from Γ, VASP relaxed 14 defect structures with PBEsol, and then, with r²SCAN, the best at each charge that the defect held. A relaxation stops, often at its first step in the second functional, once it is predicted to gain under 4 meV more in the first or 8 meV in the second, and that gain is counted. One that runs out of steps may have up to 50 meV left. The size correction (after Kumagai and Oba) uses a static permittivity of 8.1 to 9.4 by axis.", "The remaining notes are on the crystal's structure and ground state.", "The gap in r²SCAN is typically 20 to 30% too narrow, by our tests."], "caution": "Some of these results are doubtful; see the notes after them.", "structure": {"cell": {"a": 11.437, "b": 3.125, "c": 5.41, "beta": 118.23}, "sites": [["Ga", "2a", 0, 0, 0], ["Al", "2a", 0.2479, 0, 0.5825], ["Al", "2a", 0.4992, 0, 0.4999], ["Al", "2a", 0.7503, 0, 0.0836], ["N", "2a", 0.1937, 0, 0.1936], ["N", "2a", 0.4357, 0, 0.7633], ["N", "2a", 0.6886, 0, 0.6899], ["N", "2a", 0.9389, 0, 0.2791]], "relaxed_in": "r²SCAN", "starting_structure": "an ordered model of a disordered alloy, made by putting other elements into a structure from the Materials Project or the Crystallography Open Database and relaxing it with the learned potential PET-OMat"}, "values": {"host_band_gap_eV": 4.89, "stable_charges": [3, 1, 0, -1], "further_charges_may_be_stable": true, "transition_levels": [{"charges": "+3/+1", "above_valence_band_eV": 3.51, "below_conduction_band_eV": 1.38}, {"charges": "+1/0", "above_valence_band_eV": 4.17, "below_conduction_band_eV": 0.72}, {"charges": "0/-1", "above_valence_band_eV": 4.72, "below_conduction_band_eV": 0.17}], "formation_energy_with_fermi_level_at_valence_band_top_eV": {"+3": -0.23, "+2": 3.32, "+1": 6.79, "0": 10.96, "-1": 15.68, "-2": 20.97, "-3": 26.32}, "formation_energy_with_fermi_level_in_mid_gap_eV": 7.11, "growth_for_these_energies": {"favours_the_defect": "most", "chemical_potentials_from_elements_at_0_K_eV": {"Al": -1.96}, "in_equilibrium_with": ["elemental Ga", "solid AlN from the Materials Project"]}, "opposite_growth": {"chemical_potentials_from_elements_at_0_K_eV": {"Al": -2.23}, "in_equilibrium_with": ["N₂ gas at 1000 K and 1 bar", "solid GaN from the Materials Project"], "adds_to_formation_energy_eV": 0.28}, "unpaired_electrons": {"+3": 0, "+1": 0, "0": 1, "-1": 0}, "capture_of_a_carrier": {"charge_before": 1, "captures": "hole", "zero_phonon_line_eV": 3.47, "relaxation_energy_eV": 1.15, "mean_phonon_energy_meV": 78, "huang_rhys_factor": 14.7, "classical_barrier_to_nonradiative_capture_eV": 1.16, "emission_peak_if_radiative_eV": 2.32, "emission_width_at_300_K_eV": 0.74}}, "ground_state": {"method": "r²SCAN", "program": "our DFT code", "energy_above_hull_meV_per_atom": 5, "magnetic_order": "none"}, "notes_on_the_results": {"notes": ["Aligned by the mean electrostatic potential, HSE06's valence-band top lies 0.64 eV below r²SCAN's, and its conduction-band bottom 0.14 eV above r²SCAN's, whose gap is 4.12 eV with the supercell's settings. Unless it is said below, a deep level stays put while those edges move, so its depth changes by that edge's shift.", "The level (+3/+1) takes more than one electron at once, but there the charge +2 lies 0.04 eV higher, so near that a negative U isn't shown.", "At a charge of +3, it has 6 N at 1.90 to 2.26 Å and 2 Al at 2.31 Å. At a charge of +1, it has 3 N at 1.85 Å. At a charge of 0, with one unpaired electron and 57% of the atoms' spin on one Al, two N and one Ga, it has 3 N at 1.87 to 2.06 Å and 1 Ga at 2.19 Å, and one Ga atom has moved 0.7 Å away from it. At a charge of −1, it has 3 N at 1.95 to 2.18 Å, 2 Ga at 2.23 to 2.28 Å and 1 Al at 2.34 Å, and one N atom has moved 0.8 Å off its site.", "These energies put the crystal 5 meV per atom above its competing phases of other formulas, which is within the functional's error, so it is taken as level with them, which narrows the chemical potentials' range or fixes them. From its element at 0 K, whatever else that would form, it costs 1.96 eV less.", "At a charge of +1 the defect can capture a hole from the valence-band top, which frees 3.47 eV. The atoms then move, by 2.0 amu^½ Å in mass-weighted distance, and give 1.15 eV to phonons, so the emission peaks at 2.32 eV. Of that relaxation, 0.23 eV is the correction for the cell's size, mostly for the ions' polarisation beyond it. The motion and its forces are only those within the cell. By the forces that set off that motion, the phonons' mean energy is 78 meV, and so the Huang–Rhys factor is 15. That makes the band 0.71 eV wide at half its height in the cold, and 0.74 eV at 300 K. The two states' parabolas cross 1.2 eV up, which is the classical barrier to capture without light. Any error in HSE06's gap passes into these energies. This capture is at the level (+2/+1), 3.47 eV above the valence-band top and 1.42 eV below the conduction-band bottom. That isn't among the levels above, since the state at a charge of +2 misses being stable by 0.04 eV where it comes nearest. In that state, with one unpaired electron and 37% of the atoms' spin on one Al, it has 3 N at 1.84 Å. Stiff modes rule the phonons' mean energy, so the Huang–Rhys factor is a lower bound. In our tests in GaN, this method's emission peaks were 0.15 to 0.9 eV too low.", "N₂ is taken as no richer than at 1000 K and 1 bar, and all else is at 0 K. With the Fermi level less than 0.07 eV above the valence-band top its energy is below zero, so it would form until it had pushed the Fermi level back.", "The size correction reaches 2.9 eV, so the energy at a charge of +3 and +2 is less sure. Each charge's spin was chosen in PBEsol, at a k-point that splits degenerate levels, so a higher one may be the true one. Only its likeliest places were calculated, so a lower one may have been missed. Only the nearest neighbours are listed, so longer bonds may be left out. HSE06 often makes so wide a gap too narrow, by a few tenths of an eV or, in the widest, by over 2 eV, so levels may lie further from one edge or both than is given, and one just inside the true gap may be missed. The edges' error also passes into the formation energies of charged states, and of those with a shallow or localised carrier.", "Another form of this crystal is 3 meV per atom lower, so this one may be unstable to a distortion that this supercell can't hold."]}, "run_times": {"this_property": ["Our DFT code, r²SCAN single point (8 atoms, 120 k-points): 4 s on 4 vCPUs (Intel Xeon 6975P-C).", "Our DFT code, HSE06 single point (8 atoms, 72 k-points): 10 s on 16 vCPUs (AMD EPYC).", "Our DFT code, r²SCAN single point with band energies (8 atoms, 243 k-points, bands at 4 k-points): 7 s on 4 vCPUs (AMD EPYC 9R45).", "Our DFT code, r²SCAN DFPT Γ-point phonons, permittivity and Born charges with their ground state (8 atoms, 120 k-points, further k-points of its own for the field's response): 43 s on 4 vCPUs (Intel Xeon Platinum 8488C).", "pydefect, finite-size charge corrections, 20 runs: 2 to 4 s each on 4 vCPUs, summing to 47 s.", "Its runs, timed or not, include those on the perfect crystal, and any on an element, but not those behind its hull of competing phases."]}}